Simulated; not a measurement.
{"formula": "LiBeP", "space_group": "P4/nmm", "property": "Seebeck coefficient against doping and temperature", "of": {"carriers": "electrons"}, "method": {"name": "Boltzmann equation at a constant relaxation time, on HSE06's bands with spin–orbit coupling, as our own script fitted them to its levels and r²SCAN's", "program": "The DFT code and BoltzTraP2 26.3.1", "known_error": "In our only tests with gaps over 1 eV in r²SCAN, on three oxides and TiCoSb, whose gaps reach 2.2 eV, it fell short of all 14 measured coefficients, typically by a third."}, "notes": ["Each mass is that of one parabolic band with as many electrons and the same conductivity or Seebeck coefficient.", "The values without an axis are for grains of all orientations side by side.", "While one sign of carrier conducts, the coefficient depends on how the relaxation time changes with energy, and not on its length. The second set of values has scattering in proportion to the density of states, which in doped crystals missed measurements by more, nearly always falling short, and sometimes had the wrong sign.", "Doping only moves the Fermi level in the static crystal's bands, which is crude at 10²¹ per cm³. Phonon drag and polarons are left out, and whether the crystal can be so doped or so heated isn't calculated.", "The remaining notes are on the crystal's structure and ground state.", "The gap in r²SCAN is typically 20 to 30% too narrow, by our tests."], "structure": {"origin_choice": 2, "cell": {"a": 3.608, "c": 6.003}, "sites": [["Li", "2c", 0.25, 0.25, 0.3535], ["Be", "2a", 0.75, 0.25, 0], ["P", "2c", 0.25, 0.25, 0.783]], "relaxed_in": "r²SCAN", "starting_structure": "a measured one from the Crystallography Open Database"}, "values": {"net_doping_per_cm3": [1e+18, 1e+19, 1e+20, 1e+21], "seebeck_coefficient_microvolt_per_K": {"300 K": [-382, -193, -58, -62], "600 K": [-473, -279, -116, -103], "900 K": [-548, -353, -187, -135]}, "seebeck_coefficient_with_scattering_by_density_of_states_microvolt_per_K": {"300 K": [-337, -153, -35, 33], "600 K": [-423, -230, -68, 45], "900 K": [-474, -278, -99, 24]}, "seebeck_coefficient_by_axis_microvolt_per_K": {"a": {"300 K": [-381, -193, -57, -59], "600 K": [-473, -278, -115, -100], "900 K": [-546, -350, -184, -133]}, "c": {"300 K": [-386, -197, -62, -83], "600 K": [-482, -288, -129, -123], "900 K": [-573, -378, -218, -153]}}, "conductivity_over_relaxation_time_1e18_per_ohm_m_s": {"300 K": [0.086, 0.86, 8.0, 53], "600 K": [0.083, 0.82, 7.7, 53], "900 K": [0.077, 0.76, 7.1, 51]}, "conductivity_over_relaxation_time_by_axis_1e18_per_ohm_m_s": {"a": {"300 K": [0.12, 1.2, 11, 69], "600 K": [0.11, 1.1, 11, 69], "900 K": [0.11, 1.0, 9.7, 67]}, "c": {"300 K": [0.02, 0.2, 2.0, 22], "600 K": [0.02, 0.2, 2.0, 20], "900 K": [0.02, 0.2, 2.0, 19]}}, "undoped_seebeck_coefficient_microvolt_per_K": {"900 K": -35}, "undoped_seebeck_coefficient_with_scattering_by_density_of_states_microvolt_per_K": {"900 K": -809}, "undoped_seebeck_coefficient_by_axis_microvolt_per_K": {"a": {"900 K": -55}, "c": {"900 K": 140}}, "undoped_conductivity_over_relaxation_time_1e18_per_ohm_m_s": {"900 K": 0.00018}, "undoped_conductivity_over_relaxation_time_by_axis_1e18_per_ohm_m_s": {"a": {"900 K": 0.00024}, "c": {"900 K": 5.4e-05}}, "undoped_carriers_of_each_sign_per_cm3": {"900 K": 1300000000000000.0}, "fermi_level_above_the_conduction_band_bottom_eV": {"300 K": [-0.05, 0.02, 0.18, 0.49], "600 K": [-0.15, -0.03, 0.16, 0.47], "900 K": [-0.29, -0.1, 0.12, 0.43]}, "conductivity_mass_in_electron_masses": {"300 K": [0.33, 0.33, 0.35, 0.53], "600 K": [0.34, 0.34, 0.36, 0.54], "900 K": [0.37, 0.37, 0.4, 0.55]}, "seebeck_mass_in_electron_masses": {"300 K": [0.42, 0.42, 0.42, 2.1], "600 K": [0.43, 0.43, 0.46, 1.9], "900 K": [0.51, 0.52, 0.62, 1.8]}, "highest_power_factor_over_relaxation_time_1e10_W_per_m_K2_s": {"300 K": 21, "600 K": 56, "900 K": 93}, "doping_at_that_power_factor_per_cm3": {"300 K": 1e+21, "600 K": 1e+21, "900 K": 1e+21}, "seebeck_coefficient_at_that_power_factor_microvolt_per_K": {"300 K": -62, "600 K": -103, "900 K": -135}, "with_a_coefficient_of_at_least_100_microvolt_per_K": {"highest_power_factor_over_relaxation_time_1e10_W_per_m_K2_s": {"300 K": 3.5}, "doping_at_that_power_factor_per_cm3": {"300 K": 2e+19}, "seebeck_coefficient_at_that_power_factor_microvolt_per_K": {"300 K": -130}}, "gap_of_these_bands_eV": 1.76}, "ground_state": {"method": "r²SCAN", "program": "dft", "energy_above_hull_meV_per_atom": 0, "magnetic_order": "none"}, "notes_on_the_results": {"notes": ["The bands are r²SCAN's, corrected by a fit to HSE06's own levels at 60 k-points. Near the edges the fit misses a point that is left out of it by about 1 meV, on average.", "The bands have a gap of 1.76 eV, against a gap of 1.51 eV in r²SCAN with spin–orbit coupling.", "Within 0.3 eV of their bottom, the conduction bands have minima at Z (one valley). Valleys with a barrier of under 15 meV between them count as one. Where two bands cross, the interpolation can make the crossing look like a valley.", "The sums count the calculated bands' states within 1.2 eV of the band edges, with BoltzTraP2's limit on the Fermi function's argument (fd._FD_XMAX) set to 60. For the second set, our script finds the mean squared velocity at each energy in bins of 0.005 meV, on up to eight randomly shifted k-meshes.", "BoltzTraP2 interpolated the bands from 559 k-points that symmetry leaves distinct, and misses further points near the edges by about 1 meV. As a check, the sums were repeated with those further points in the interpolation, with other random shifts. That changes the given tables of Seebeck coefficients and conductivities by 2% or less, with a coefficient's size taken as at least 86 μV/K and at most 500.", "The undoped values hang on the gap, and the coefficient above all on the assumption that electrons and holes have the same relaxation time. At 900 K they hold only for a perfect crystal, since a real one's defects can outnumber so few carriers. At 300 and 600 K so few carriers cross the gap that they aren't given.", "The highest power factor is sought among the dopings of 10¹⁷ to 10²¹ per cm³ that give the coefficient the carriers' own sign, and leave the Fermi level within 0.5 eV of the gap. At 300, 600 and 900 K it is still rising at one of those limits. At 300 K its coefficient is under 100 μV/K in size, so the carriers' own conduction of heat would leave a poor thermoelectric."]}, "run_times": {"this_property": ["r²SCAN+SOC single point with band energies, 4 runs (6 atoms, 128 k-points): from 6 s (bands at 12 k-points) to 9 s (bands at 60 k-points) on 4 vCPUs, summing to 28 s.", "r²SCAN+SOC single point with band energies, 3 runs (6 atoms, 128 k-points): from 6 s (bands at 140 k-points) to 11 s (bands at 215 k-points) on 16 vCPUs (AMD EPYC), summing to 25 s.", "Gaussian-process model of a hybrid's correction to the bands, 3 runs: 1 to 2 s each on 4 vCPUs (AMD EPYC), summing to 5 s.", "HSE06+SOC single point with band energies, 2 runs (6 atoms, 75 k-points, light settings): 10 s (bands at 20 k-points) and 18 s (bands at 28 k-points) on 16 vCPUs (AMD EPYC).", "BoltzTraP2, band interpolation and Boltzmann transport, 2 runs (6 atoms, 7 bands): 55 s (559 irreducible k-points) and 56 s (599 irreducible k-points) on 4 vCPUs (Intel Xeon).", "BoltzTraP2, band interpolation and search for valleys (6 atoms, 7 bands, 559 irreducible k-points): 24 s on 4 vCPUs (AMD EPYC).", "Together these used 25 vCPU-minutes."]}}